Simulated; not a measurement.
{"formula": "Ba4SrO5", "space_group": "I4/m", "property": "point defect", "of": {"defect": "Li on Sr's site"}, "method": {"name": "r²SCAN supercell at one k-point, searched from several starting structures in PBEsol, relaxed in VASP, given its energies by single points in our DFT code, corrected for its size, and set against HSE06's band edges", "program": "VASP 6.6.1 for the supercells' structures, with our DFT code for their energies, our DFT code for the band edges and the permittivity, and pydefect 0.10.1 for the correction", "known_error": "Twenty-four acceptors' levels were 0.26 eV from measured ones on average, and mostly too deep; formation energies were 0.5 eV off for Schottky and Frenkel pairs, nearly all in halides, and a like calculation of neutral oxygen vacancies was 0.8 eV off. All those tests but the oxygen vacancies' had VASP's energies for the supercells, and not our DFT code's. The cells weren't relaxed again in our DFT code, which would usually change the energies only slightly."}, "notes": ["Charges from +3 to −1 were calculated, in a supercell of 50 atoms whose images lie 10.2 Å apart. There, at one mean-value k-point, away from Γ, VASP relaxed 13 defect structures with PBEsol, and then, with r²SCAN, the best at each charge that the defect held. A relaxation stops, often at its first step in the second functional, once it is predicted to gain under 4 meV more in the first or 8 meV in the second, and that gain is counted. One that runs out of steps may have up to 50 meV left. The size correction (after Kumagai and Oba) uses a static permittivity of 44 to 67 by axis.", "The remaining notes are on the crystal's structure and ground state.", "The gap in r²SCAN is typically 20 to 30% too narrow, by our tests."], "caution": "Some of these results are doubtful; see the notes after them.", "structure": {"cell": {"a": 8.648, "c": 5.472}, "sites": [["Ba", "8h", 0.2024, 0.3985, 0], ["Sr", "2a", 0, 0, 0], ["O", "2b", 0, 0, 0.5], ["O", "8h", 0.0953, 0.7137, 0]], "relaxed_in": "r²SCAN", "starting_structure": "a calculated one from the Alexandria database"}, "values": {"host_band_gap_eV": 3.49, "stable_charges": [1, -1], "transition_levels": [{"charges": "+1/-1", "above_valence_band_eV": null, "below_conduction_band_eV": null}], "formation_energy_with_fermi_level_at_valence_band_top_eV": {"+1": null, "-1": 2.13}, "formation_energy_with_fermi_level_in_mid_gap_eV": 0.38, "growth_for_these_energies": {"favours_the_defect": "most", "chemical_potentials_from_elements_at_0_K_eV": {"Li": -2.42, "Sr": -4.85}, "in_equilibrium_with": ["the phases into which the crystal would decompose, in its place", "O₂ gas at 1000 K and 1 bar", "solid BaO from the Materials Project", "solid Li₂O from the Materials Project"]}}, "ground_state": {"method": "r²SCAN", "program": "our DFT code", "energy_above_hull_meV_per_atom": 15, "magnetic_order": "none"}, "notes_on_the_results": {"notes": ["Aligned by the mean electrostatic potential, HSE06's valence-band top lies 0.73 eV below r²SCAN's, and its conduction-band bottom 0.29 eV above r²SCAN's, whose gap is 2.47 eV with the supercell's settings. Unless it is said below, a deep level stays put while those edges move, so its depth changes by that edge's shift.", "The formation energies and levels are from single points in our DFT code with r²SCAN, at the same k-point, on the structures that VASP relaxed: the perfect cell's and the defect's at charges of +1, 0 and −1, and also as the trapped hole distorts it. The elements' energies are our DFT code's too, as the chemical potentials are. The structures, the spins, the orbitals that decide which states count and the relaxation that follows a capture are VASP's. So are r²SCAN's own gap and band edges above.", "At a charge of −1, it has 2 O at 1.95 Å, where Sr had 6 O at 2.61 to 2.74 Å (of which 4 O are now 3.04 to 3.60 Å away), and lies 0.9 Å off the site. At a charge of +1, it has 3 O at 2.01 to 2.15 Å, where Sr had 6 O at 2.61 to 2.74 Å (of which 3 O are now 3.17 to 3.38 Å away), and lies 0.7 Å off the site, and one O atom has moved 2.6 Å off its site.", "These energies put the crystal 15 meV per atom above its competing phases of other formulas, which is within the functional's error, so it is taken as level with them, which narrows the chemical potentials' range or fixes them.", "The following capture's numbers are only for information, and aren't settled, since one of its two states is never stable. At a charge of 0 the defect can capture an electron from the conduction-band bottom, which frees 3.00 eV. The atoms then move, by 2.5 amu^½ Å in mass-weighted distance, and give 0.67 eV to phonons, so the emission peaks at 2.34 eV. Of that relaxation, 0.40 eV is the correction for the cell's size, mostly for the ions' polarisation beyond it. The motion and its forces are only those within the cell. By the forces that set off that motion, the phonons' mean energy is 38 meV, and so the Huang–Rhys factor is 18. That makes the band 0.37 eV wide at half its height in the cold, and 0.47 eV at 300 K. The two states' parabolas cross 2.1 eV up, which is the classical barrier to capture without light. Any error in HSE06's gap passes into these energies. This capture is at the level (0/−1), 0.48 eV above the valence-band top and 3.00 eV below the conduction-band bottom. That isn't among the levels above, since the state at a charge of 0 misses being stable by 0.12 eV where it comes nearest. In that state the hole traps itself. It is shared by two O, which close from 5.34 to 5.07 Å and hold 41% and 35% of its orbital.", "With the Fermi level at the valence-band top, the formation energy is 1.64 eV at a charge of 0. By these runs that charge is never stable.", "O₂ is taken as no richer than at 1000 K and 1 bar, and all else is at 0 K. With the Fermi level less than 1.36 eV below the conduction-band bottom its energy is below zero, so it would form until it had pushed the Fermi level back.", "Places off the site weren't searched at a charge of −1, and so small an ion may lie lower at one. This Li has no valence electron left to give once the defect's charge is −1, so at +1 the further holes are on the host's atoms, some of which may have formed a new bond. Only the nearest neighbours are listed, so longer bonds may be left out. HSE06 often makes so wide a gap too narrow, by a few tenths of an eV or, in the widest, by over 2 eV, so levels may lie further from one edge or both than is given, and one just inside the true gap may be missed. The edges' error also passes into the formation energies of charged states, and of those with a shallow or localised carrier.", "With two or more holes, this defect may have a lower structure than the search found, since two O atoms can then bond, and not every pair was tried. So the values that this is likeliest to change aren't given, and the others are for the structures that were found."]}, "run_times": {"this_property": ["Our DFT code, r²SCAN single point, 6 runs: from 5 s (10 atoms, 45 k-points) to 31 s (50 atoms, 1 k-point, spin-polarised) on 4 vCPUs, summing to 97 s.", "Our DFT code, HSE06 single point with band energies (10 atoms, 45 k-points, bands at 2 k-points): 31 s on 16 vCPUs (AMD EPYC).", "Our DFT code, r²SCAN single point with band energies, 2 runs (10 atoms, 6×6×6 k-mesh): 8 s (bands at 4 k-points) and 14 s (bands at 15 k-points) on 4 vCPUs.", "Our DFT code, r²SCAN DFPT Γ-point phonons, permittivity and Born charges with their ground state (10 atoms, 96 k-points, further k-points of its own for the field's response): 28 s on 16 vCPUs (AMD EPYC).", "pydefect, finite-size charge corrections, 22 runs: 2 to 4 s each on 4 vCPUs (AMD EPYC), summing to 69 s.", "Its runs, timed or not, include those on the perfect crystal, and any on an element, but not those behind its hull of competing phases."]}}